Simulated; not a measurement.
{"material": "amorphous Mg₀.₆Hf₀.₄O₁.₄ on InGaAs₂", "family": "amorphous insulators on silicon, germanium and other cubic channels", "design": {"channel": "InGaAs2", "host": "Mg", "guest": "Hf", "share": 0.4, "nitrogen": 0}, "what": "one cell of amorphous Mg₀.₆Hf₀.₄O₁.₄", "formula": "Hf19Mg28O66", "method": "Quenched from the melt with the learned potential PET-MAD, which also gave the vibrations, and relaxed with its cell in r²SCAN (our DFT code). The gap with vibrations is from one snapshot, so its difference from the gap at rest is noisy. A gap is at Γ. It passes over one filled level for every 20 anions, and up to as many empty ones that are spread over fewer than ten atoms. The optical permittivity is from r²SCAN in VASP.", "check_against_measurements": {"summary": "This method failed its check, against internal photoemission from one group on 12 channels and photoemission from seven groups on silicon. Between channels, a change in the insulator's conduction edge over the channel's valence edge was 0.68 eV off (root mean square), where 0.5 was allowed and predicting no change gives 0.70. A change of insulator was 0.69 eV off for electrons, against 0.64, and 0.87 for holes, against 0.92. Without silica, both were about twice as far off as predicting no change. Against internal photoemission, the conduction edges of insulators other than silica lay 0.5 eV too low on silicon, on average, and 0.5 eV too high on germanium. Barriers for holes were 0.7 eV too high on average, and Al₂O₃'s and HfO₂'s on silicon 0.9 to 2.3 eV too high. Nine of the alloy channels weren't compared, SiGe among them. The channel's gap, which the barrier for electrons subtracts, is unchecked, as are the density, the permittivity and the bonds.", "properties": {}}, "caveats": ["By our own rule, a cell is partly crystallised if its cations' strongest Bragg peak is over half a perfect crystal's. Glassy ones have 0.15 to 0.4 of it, and some lie between.", "The hybrid's gaps of these glasses can miss those of real films by about 2 eV either way. Silica's is 9.9 eV against a measured 8.9 (Afanas'ev and Stesmans, 2000)."], "quench_ps": 13.8, "partly_crystallised": false, "density_g_cm3": 6.107, "optical_permittivity_zz": 3.437, "gap_ev": {"r2scan": 4.086, "hse06": 5.091, "dielectric_dependent_pbe0": 6.21, "dielectric_dependent_pbe0_with_vibrations": 6.016}, "cations": {"Hf": {"anions_around": 6.158, "median_bond_angstrom": 2.117}, "Mg": {"anions_around": 4.75, "median_bond_angstrom": 2.033}}, "largest_force_left_ev_angstrom": 0.033, "structure_from_learned_potential": {"lattice_angstrom": [[11.175, 0.0, 0.0], [0.0, 11.175, 0.0], [0.0, 0.0, 11.175]], "sites_fractional": [["O", 0.6791, 0.0219, 0.2688], ["O", 0.8241, 0.1598, 0.9523], ["O", 0.2349, 0.2482, 0.9441], ["Hf", 0.5349, 0.1961, 0.6819], ["O", 0.6139, 0.3051, 0.1892], ["Mg", 0.2942, 0.937, 0.2726], ["Mg", 0.7663, 0.7937, 0.8469], ["O", 0.2207, 0.3905, 0.7478], ["Mg", 0.7423, 0.3787, 0.274], ["Mg", 0.3411, 0.9805, 0.6587], ["Mg", 0.6055, 0.9944, 0.9262], ["O", 0.3633, 0.2636, 0.1233], ["O", 0.0238, 0.4624, 0.6372], ["O", 0.8596, 0.3542, 0.4386], ["O", 0.3557, 0.6094, 0.7365], ["Mg", 0.103, 0.0675, 0.4437], ["Hf", 0.1653, 0.4263, 0.9166], ["Mg", 0.8381, 0.5586, 0.0521], ["O", 0.2408, 0.9421, 0.8129], ["Mg", 0.6577, 0.4462, 0.8548], ["O", 0.6372, 0.4641, 0.3952], ["Hf", 0.0612, 0.278, 0.6792], ["Hf", 0.0869, 0.8072, 0.4944], ["Hf", 0.1813, 0.57, 0.66], ["O", 0.5186, 0.3337, 0.8111], ["O", 0.4268, 0.1259, 0.342], ["O", 0.0847, 0.1092, 0.7544], ["O", 0.0055, 0.3328, 0.8521], ["Hf", 0.0625, 0.93, 0.7391], ["O", 0.7002, 0.953, 0.5155], ["O", 0.862, 0.2442, 0.1957], ["O", 0.053, 0.8767, 0.9288], ["Hf", 0.7318, 0.8591, 0.1691], ["O", 0.8221, 0.7112, 0.1453], ["O", 0.3906, 0.1312, 0.7742], ["O", 0.8214, 0.6, 0.4946], ["Mg", 0.026, 0.6951, 0.9486], ["O", 0.7758, 0.4585, 0.7273], ["Hf", 0.2026, 0.1831, 0.1184], ["O", 0.1019, 0.718, 0.1078], ["O", 0.8655, 0.6549, 0.893], ["Hf", 0.5588, 0.0081, 0.4097], ["O", 0.94, 0.1251, 0.3987], ["O", 0.3651, 0.384, 0.3406], ["O", 0.2282, 0.5322, 0.2172], ["Mg", 0.2998, 0.7734, 0.7835], ["Mg", 0.8153, 0.1219, 0.7759], ["Hf", 0.7911, 0.7931, 0.5086], ["Hf", 0.7333, 0.4429, 0.5587], ["O", 0.436, 0.8292, 0.6752], ["O", 0.9013, 0.211, 0.6558], ["O", 0.7547, 0.9193, 0.997], ["Mg", 0.2246, 0.8974, 0.9885], ["O", 0.1675, 0.9616, 0.5738], ["Hf", 0.3153, 0.2422, 0.4295], ["Mg", 0.4235, 0.2365, 0.9376], ["O", 0.9342, 0.7706, 0.3769], ["O", 0.4186, 0.6233, 0.3959], ["Mg", 0.9779, 0.5143, 0.4757], ["Mg", 0.3925, 0.4287, 0.7094], ["O", 0.5879, 0.8315, 0.8508], ["O", 0.1648, 0.2206, 0.5356], ["Mg", 0.6859, 0.2441, 0.0445], ["O", 0.1475, 0.7579, 0.6795], ["Mg", 0.5017, 0.1786, 0.1833], ["Hf", 0.0005, 0.285, 0.3177], ["O", 0.4853, 0.0502, 0.5723], ["O", 0.4612, 0.6042, 0.1407], ["O", 0.7735, 0.3954, 0.9901], ["O", 0.6705, 0.2646, 0.5715], ["O", 0.0769, 0.3221, 0.1495], ["Mg", 0.8136, 0.6374, 0.3079], ["O", 0.1701, 0.1785, 0.3096], ["Hf", 0.4733, 0.4727, 0.4624], ["O", 0.8758, 0.4938, 0.2291], ["Mg", 0.597, 0.9241, 0.6745], ["O", 0.0396, 0.1315, 0.0304], ["O", 0.2995, 0.4863, 0.5483], ["Mg", 0.3842, 0.4348, 0.163], ["O", 0.3256, 0.7798, 0.2137], ["O", 0.3011, 0.4936, 0.0016], ["O", 0.4479, 0.8863, 0.3662], ["Mg", 0.2343, 0.5304, 0.3877], ["Mg", 0.8203, 0.1927, 0.5116], ["O", 0.4288, 0.2997, 0.5614], ["O", 0.1332, 0.9073, 0.347], ["Hf", 0.9227, 0.9995, 0.9861], ["O", 0.0826, 0.4309, 0.3672], ["Mg", 0.8421, 0.0828, 0.2607], ["O", 0.6809, 0.763, 0.3422], ["O", 0.0073, 0.4865, 0.018], ["O", 0.5672, 0.8194, 0.1232], ["O", 0.1221, 0.6325, 0.4856], ["O", 0.9442, 0.8572, 0.5943], ["Mg", 0.9278, 0.5111, 0.7961], ["Hf", 0.4899, 0.7301, 0.2719], ["Mg", 0.233, 0.1174, 0.8346], ["Hf", 0.5332, 0.6783, 0.7228], ["O", 0.9079, 0.9511, 0.1674], ["Hf", 0.936, 0.2997, 0.0206], ["O", 0.3325, 0.7607, 0.9575], ["O", 0.5492, 0.1341, 0.014], ["Mg", 0.0182, 0.8239, 0.2267], ["O", 0.5598, 0.52, 0.619], ["O", 0.2549, 0.0129, 0.1152], ["O", 0.1089, 0.5825, 0.8339], ["Mg", 0.5128, 0.7195, 0.9873], ["Hf", 0.275, 0.6547, 0.0983], ["O", 0.8871, 0.9611, 0.8041], ["O", 0.6466, 0.0744, 0.7631], ["Mg", 0.057, 0.503, 0.1907], ["O", 0.5768, 0.5988, 0.8745], ["O", 0.6938, 0.7572, 0.6583]]}, "structure_after_r2scan": {"lattice_angstrom": [[10.968, 0.136, 0.107], [0.136, 11.191, -0.133], [0.107, -0.133, 11.365]], "sites_fractional": [["O", 0.6716, 0.0228, 0.2628], ["O", 0.8219, 0.1633, 0.9505], ["O", 0.2332, 0.2499, 0.95], ["Hf", 0.5293, 0.1946, 0.6799], ["O", 0.594, 0.3229, 0.1719], ["Mg", 0.2914, 0.9343, 0.2639], ["Mg", 0.7711, 0.7971, 0.8426], ["O", 0.2255, 0.3883, 0.7506], ["Mg", 0.7303, 0.3802, 0.2625], ["Mg", 0.3352, 0.9784, 0.6618], ["Mg", 0.6172, 0.0036, 0.917], ["O", 0.3648, 0.2518, 0.1269], ["O", 0.0236, 0.459, 0.6439], ["O", 0.8648, 0.351, 0.4457], ["O", 0.3538, 0.6055, 0.7304], ["Mg", 0.1076, 0.0641, 0.4427], ["Hf", 0.1685, 0.4283, 0.919], ["Mg", 0.84, 0.5619, 0.053], ["O", 0.238, 0.9364, 0.8165], ["Mg", 0.6558, 0.4501, 0.8525], ["O", 0.6327, 0.4516, 0.3953], ["Hf", 0.0677, 0.2747, 0.6847], ["Hf", 0.0885, 0.8045, 0.4924], ["Hf", 0.1777, 0.5695, 0.6626], ["O", 0.5185, 0.3338, 0.8106], ["O", 0.4361, 0.143, 0.3492], ["O", 0.0865, 0.1088, 0.7576], ["O", 0.0072, 0.3364, 0.8577], ["Hf", 0.0594, 0.9286, 0.7373], ["O", 0.6991, 0.9509, 0.5104], ["O", 0.8496, 0.2428, 0.1988], ["O", 0.0433, 0.8772, 0.9179], ["Hf", 0.7418, 0.8547, 0.169], ["O", 0.8588, 0.7165, 0.1512], ["O", 0.3872, 0.1303, 0.7799], ["O", 0.8192, 0.596, 0.4896], ["Mg", 0.0251, 0.6985, 0.9516], ["O", 0.772, 0.462, 0.7224], ["Hf", 0.2029, 0.1812, 0.1214], ["O", 0.1247, 0.7546, 0.0836], ["O", 0.8623, 0.6541, 0.8968], ["Hf", 0.5541, 0.0125, 0.4113], ["O", 0.9389, 0.12, 0.3964], ["O", 0.3583, 0.3993, 0.3342], ["O", 0.1761, 0.5989, 0.2392], ["Mg", 0.2968, 0.7691, 0.7864], ["Mg", 0.8174, 0.127, 0.7753], ["Hf", 0.7928, 0.792, 0.5068], ["Hf", 0.7296, 0.4393, 0.5561], ["O", 0.4345, 0.8257, 0.6768], ["O", 0.9049, 0.2132, 0.6577], ["O", 0.755, 0.9185, 0.0011], ["Mg", 0.2154, 0.8814, 0.9955], ["O", 0.1655, 0.9579, 0.5741], ["Hf", 0.3099, 0.2587, 0.4287], ["Mg", 0.4221, 0.2325, 0.9351], ["O", 0.9383, 0.7708, 0.3791], ["O", 0.4213, 0.6427, 0.4109], ["Mg", 0.9789, 0.5047, 0.4846], ["Mg", 0.3956, 0.4273, 0.7038], ["O", 0.5919, 0.8433, 0.846], ["O", 0.1632, 0.2179, 0.5352], ["Mg", 0.681, 0.2529, 0.0348], ["O", 0.1455, 0.7567, 0.6812], ["Mg", 0.5096, 0.1686, 0.1828], ["Hf", 0.9947, 0.2797, 0.3201], ["O", 0.4811, 0.0457, 0.5761], ["O", 0.4566, 0.5847, 0.1705], ["O", 0.7725, 0.4002, 0.9876], ["O", 0.6704, 0.2619, 0.5734], ["O", 0.069, 0.3177, 0.1546], ["Mg", 0.8257, 0.6378, 0.3093], ["O", 0.1714, 0.1757, 0.3096], ["Hf", 0.4661, 0.485, 0.4588], ["O", 0.8653, 0.4893, 0.2256], ["Mg", 0.5959, 0.9241, 0.6735], ["O", 0.04, 0.1321, 0.026], ["O", 0.2912, 0.4788, 0.5416], ["Mg", 0.4294, 0.412, 0.1643], ["O", 0.3484, 0.7881, 0.1964], ["O", 0.2957, 0.4815, 0.0271], ["O", 0.4472, 0.8929, 0.3606], ["Mg", 0.2238, 0.5345, 0.3849], ["Mg", 0.8243, 0.1893, 0.5165], ["O", 0.427, 0.2982, 0.5598], ["O", 0.137, 0.902, 0.3474], ["Hf", 0.9214, 0.0007, 0.9857], ["O", 0.0853, 0.4215, 0.3676], ["Mg", 0.8385, 0.0815, 0.2606], ["O", 0.6871, 0.7618, 0.3368], ["O", 0.0126, 0.4893, 0.0256], ["O", 0.5888, 0.7859, 0.1195], ["O", 0.1126, 0.6276, 0.4961], ["O", 0.9421, 0.8555, 0.5941], ["Mg", 0.924, 0.51, 0.7964], ["Hf", 0.4975, 0.7277, 0.2734], ["Mg", 0.228, 0.1083, 0.8509], ["Hf", 0.5342, 0.6769, 0.7167], ["O", 0.9129, 0.9536, 0.1644], ["Hf", 0.9366, 0.2991, 0.0208], ["O", 0.3381, 0.7491, 0.9553], ["O", 0.5537, 0.1353, 0.0116], ["Mg", 0.0244, 0.814, 0.2223], ["O", 0.5548, 0.5178, 0.6147], ["O", 0.2544, 0.0108, 0.1094], ["O", 0.1096, 0.5827, 0.8374], ["Mg", 0.5174, 0.741, 0.9711], ["Hf", 0.2822, 0.6502, 0.1061], ["O", 0.8795, 0.9632, 0.8021], ["O", 0.6484, 0.0784, 0.7575], ["Mg", 0.0493, 0.494, 0.1965], ["O", 0.575, 0.6061, 0.8679], ["O", 0.6937, 0.7555, 0.6534]]}, "run_times": ["r²SCAN and HSE06 on the channel's crystal in our DFT code (8 atoms): 279 s on 16 vCPUs (AMD EPYC).", "melt, quench and vibrations of the glass with PET-MAD, 6 runs (113 atoms): 3,678 to 3,972 s each on 4 vCPUs (AMD EPYC).", "r²SCAN relaxation of the glass in our DFT code, 6 runs (113 atoms): 161 to 482 s each on 16 vCPUs (AMD EPYC, Intel Xeon).", "levels of the glass in our DFT code, once with HSE06 and twice with dielectric-dependent PBE0, 6 runs (113 atoms): 420 to 601 s each on 16 vCPUs (AMD EPYC).", "melt and quench of the insulator on the channel with PET-MAD, 10 runs (256 atoms): 572 to 1,459 s each on 16 vCPUs (AMD EPYC, Intel Xeon).", "r²SCAN relaxation of the stack in our DFT code, 10 runs (256 atoms): 349 to 1,620 s each on 16 vCPUs (AMD EPYC)."]}